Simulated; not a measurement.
{"formula": "Sr2MnCu3Ge4", "space_group": "P-4m2", "property": "relaxed structure and formation energy", "method": {"name": "r²SCAN", "program": "dft", "known_error": "On magnetic metals in our tests, it missed measured formation enthalpies by 0.08 eV per atom and volumes by 2% on average. Its competing phases and elements may have used any of our builds. Put on one zero, their energies agreed within 0.13 meV per atom in nine of ten, but about one magnetic run in fifty ended in another state."}, "notes": ["A learned potential took the relaxation's first steps, and DFT finished it. No distortion of lower symmetry was looked for, except any that an order of spins or orbitals brings, so the crystal may be unstable against one.", "The hull is built from a list of measured and predicted phases of these elements, in the same method. Most of those were relaxed by a learned potential and then loosely by DFT, which in a few left the potential's cell as it was.", "In our tests the cohesive energies of 22 transition metals missed by 0.4 eV per atom on average, and a compound carries its elements' errors in proportion.", "The states at the Fermi level are averaged over about 0.1 eV.", "A label such as Cu1 counts that element's sites, in the structure's order.", "Our list of phases has no other structure of this formula, so none was compared.", "r²SCAN can give a metal moments that are too large, or that the real one lacks, and can choose the wrong order."], "values": {"formation_energy_eV_per_atom": -0.394, "energy_above_hull_meV_per_atom": 39, "cohesive_energy_eV_per_atom": 3.8, "band_gap_eV": 0.0, "states_at_fermi_level_per_eV_per_atom": 0.32, "unenhanced_sommerfeld_coefficient_mJ_per_K2_per_mol_of_atoms": 0.76, "density_g_per_cm3": 6.25, "volume_Å3_per_atom": 18.89, "magnetic_order": "antiferromagnetic", "kind_of_order_is_decided_in_this_method": true, "net_moment_μB_per_formula_unit": 0.0, "dimensions_of_bonding": 3, "is_polar": false, "nearest_neighbours_Å": {"Cu–Ge": 2.51, "Mn–Ge": 2.53, "Sr–Cu": 3.26}, "neighbours": {"Sr": "6 Cu (4 at 3.26 and 2 at 3.38 Å), 8 Ge (4 at 3.27 and 4 at 3.34 Å) and 2 Mn at 3.38 Å [1 more Ge at 3.99 Å]", "Mn": "4 Ge at 2.53 Å, 4 Cu at 3.01 Å and 4 Sr at 3.38 Å", "Cu1": "4 Ge at 2.53 Å, 4 Mn at 3.01 Å and 4 Sr at 3.38 Å", "Cu2": "5 Ge (4 at 2.51 and 1 at 2.52 Å) and 4 Sr at 3.26 Å", "Ge1 and Ge2": "4 Cu at 2.51 Å, 4 Ge at 3.01 Å and 4 Sr at 3.34 Å [distorted cuboctahedron]", "Ge3": "3 Cu (1 at 2.52 and 2 at 2.53 Å), 2 Mn at 2.53 Å and 4 Sr at 3.27 Å"}, "lowest_mixture_of_other_formulas": [{"formula": "SrCu2Ge2", "space_group": "I4/mmm", "share_of_atoms": 0.75, "formation_energy_eV_per_atom": -0.403, "structure_is_from": "the Materials Project"}, {"formula": "SrMn2Ge2", "space_group": "I4/mmm", "share_of_atoms": 0.25, "formation_energy_eV_per_atom": -0.521, "structure_is_from": "the Materials Project"}], "energy_above_that_mixture_meV_per_atom": 39}, "structure": {"cell": {"a": 4.261, "c": 10.403}, "sites": [["Sr", "2g", 0, 0.5, 0.2528], ["Mn", "1a", 0, 0, 0], ["Cu", "1b", 0.5, 0.5, 0], ["Cu", "2g", 0, 0.5, 0.6275], ["Ge", "1c", 0.5, 0.5, 0.5], ["Ge", "1d", 0, 0, 0.5], ["Ge", "2g", 0, 0.5, 0.8696]], "relaxed_in": "r²SCAN", "before_relaxation": {"source": "a calculated one from the Alexandria database", "space_group": "P-4m2", "cell": {"a": 4.269, "c": 10.506}, "sites": [["Sr", "2g", 0, 0.5, 0.2509], ["Mn", "1a", 0, 0, 0], ["Cu", "1b", 0.5, 0.5, 0], ["Cu", "2g", 0, 0.5, 0.63], ["Ge", "1c", 0.5, 0.5, 0.5], ["Ge", "1d", 0, 0, 0.5], ["Ge", "2g", 0, 0.5, 0.8723]]}}, "notes_on_the_results": {"notes": ["The formation energy is relative to fcc Sr (ferromagnetic in r²SCAN, unlike the real metal; the moments lower that metal by about 8 meV per Sr atom), antiferromagnetic δ-Mn (lower in r²SCAN than its usual form), fcc Cu and diamond Ge."]}, "run_times": {"relaxation_and_ground_state": ["The learned potential PET-OMat, first guess at the structure, which DFT may not use (10 atoms): 7 s on 4 vCPUs (Intel Xeon).", "r²SCAN single point, 3 runs (10 atoms, spin-polarised): from 17 s (64 k-points) to 30 s (256 k-points, light settings) on 4 vCPUs (AMD EPYC), summing to 74 s.", "r²SCAN single point, 10 runs (spin-polarised): from 16 s (10 atoms, 512 k-points) to 62 s (40 atoms, 64 k-points, light settings) on 16 vCPUs (AMD EPYC), summing to 4.9 min.", "r²SCAN relaxation, 4 runs (spin-polarised): from 19 s (10 atoms, 196 k-points, 5 steps) to 35 s (10 atoms, 486 k-points, 4 steps) on 16 vCPUs, summing to 1.9 min.", "r²SCAN single point with band energies (20 atoms, 256 k-points, bands at 77 k-points, spin-polarised): 87 s on 16 vCPUs (AMD EPYC).", "Together these used 2.3 vCPU-hours."]}}